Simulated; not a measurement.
{"formula": "Zr6TiNb", "space_group": "I4/mmm", "property": "relaxed structure and formation energy", "method": {"name": "r²SCAN", "program": "dft", "known_error": "On alloys and other crystals with few anions or none in our tests, it missed measured formation enthalpies by 0.05 eV per atom and volumes by 1.5% on average. Its competing phases and elements may have used any of our builds. Put on one zero, their energies agreed within 0.13 meV per atom in nine of ten, but about one magnetic run in fifty ended in another state."}, "notes": ["The hull is built from a list of measured and predicted phases of these elements, in the same method. Most of those were relaxed by a learned potential and then loosely by DFT, which in a few left the potential's cell as it was.", "In our tests the cohesive energies of 22 transition metals missed by 0.4 eV per atom on average, and a compound carries its elements' errors in proportion.", "The states at the Fermi level are averaged over about 0.1 eV.", "A label such as Zr1 counts that element's sites, in the structure's order.", "The formation energy is relative to ω-Zr (lower in r²SCAN than its usual form), ω-Ti (lower in r²SCAN than its usual form) and bcc Nb.", "Our list of phases has no other structure of this formula, so none was compared.", "r²SCAN can give a metal moments that are too large, or that the real one lacks, and can choose the wrong order."], "structure": {"cell": {"a": 4.819, "c": 15.116}, "sites": [["Zr", "4e", 0, 0, 0.251], ["Zr", "8g", 0, 0.5, 0.114], ["Ti", "2a", 0, 0, 0], ["Nb", "2b", 0, 0, 0.5]], "relaxed_in": "r²SCAN", "before_relaxation": {"source": "a calculated one from the Alexandria database", "space_group": "I4/mmm", "cell": {"a": 4.898, "c": 14.413}, "sites": [["Zr", "4e", 0, 0, 0.247], ["Zr", "8g", 0, 0.5, 0.1138], ["Ti", "2a", 0, 0, 0], ["Nb", "2b", 0, 0, 0.5]]}}, "values": {"formation_energy_eV_per_atom": 0.091, "energy_above_hull_meV_per_atom": 91, "cohesive_energy_eV_per_atom": 5.57, "band_gap_eV": 0.0, "states_at_fermi_level_per_eV_per_atom": 1.4, "unenhanced_sommerfeld_coefficient_mJ_per_K2_per_mol_of_atoms": 3.31, "density_g_per_cm3": 6.51, "volume_Å3_per_atom": 21.94, "magnetic_order": "antiferromagnetic", "kind_of_order_is_decided_in_this_method": true, "net_moment_μB_per_formula_unit": 0.0, "dimensions_of_bonding": 3, "is_polar": false, "nearest_neighbours_Å": {"Zr–Nb": 2.96, "Zr–Ti": 2.96, "Zr–Zr": 3.16}, "neighbours": {"Zr1": "12 Zr (4 at 3.16, 4 at 3.18 and 4 at 3.41 Å)", "Zr2": "2 Ti at 2.96 Å, 2 Nb at 2.96 Å and 9 Zr at 3.16 to 3.45 Å", "Ti": "8 Zr at 2.96 Å and 4 Nb at 3.41 Å", "Nb": "8 Zr at 2.96 Å and 4 Ti at 3.41 Å"}, "lowest_mixture_of_other_formulas": [{"formula": "Zr", "share_of_atoms": 0.75}, {"formula": "Nb", "share_of_atoms": 0.125}, {"formula": "Ti", "share_of_atoms": 0.125}], "energy_above_that_mixture_meV_per_atom": 91}, "notes_on_the_results": {"notes": ["DFT reaches this structure both by itself and after a learned potential has taken the relaxation's first steps. No distortion of lower symmetry was looked for, except any that an order of spins or orbitals brings, so the crystal may be unstable against one."]}, "run_times": {"relaxation_and_ground_state": ["The learned potential PET-MAD, first guess at the structure, which DFT may not use (8 atoms): 12 s on 4 vCPUs (AMD EPYC).", "r²SCAN single point, 2 runs (8 atoms, 75 k-points, spin-polarised): 14 to 26 s each on 4 vCPUs (AMD EPYC).", "r²SCAN relaxation, 2 runs (8 atoms, 243 k-points, spin-polarised): 10 s (2 steps) and 17 s (7 steps) on 16 vCPUs (AMD EPYC).", "r²SCAN relaxation (8 atoms, 100 k-points, spin-polarised, 5 steps): 23 s on 4 vCPUs (AMD EPYC).", "r²SCAN single point, 8 runs: from 8 s (8 atoms, 200 k-points, light settings) to 35 s (16 atoms, 100 k-points, spin-polarised, light settings) on 4 vCPUs (AMD EPYC), summing to 2.7 min.", "r²SCAN single point, 6 runs (spin-polarised): from 16 s (16 atoms, 128 k-points, light settings) to 45 s (32 atoms, 64 k-points, light settings) on 16 vCPUs (AMD EPYC), summing to 2.9 min.", "r²SCAN single point with band energies (16 atoms, 256 k-points, bands at 85 k-points, spin-polarised): 32 s on 16 vCPUs (AMD EPYC).", "Together these used 78 vCPU-minutes."]}}